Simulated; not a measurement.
{"formula": "CdSnP2", "space_group": "I-42d", "property": "the electronic and static permittivities, Born charges and optical vibrations at Γ", "method": {"name": "the dielectric response, starting from the crystal as relaxed in r²SCAN+rVV10", "program": "our DFT code", "run_in": "r²SCAN+rVV10", "as_run": ["Our DFT code calculated the response to a field by perturbation theory in r²SCAN, and the vibrations at Γ from displacements in r²SCAN+rVV10, for the relaxed crystal."], "by_quantity": ["birefringence: r²SCAN, of the electrons alone, at long wavelengths; in size", "electronic permittivity: r²SCAN", "refractive index: r²SCAN, of the electrons alone, at long wavelengths"], "in_general": "Perturbation theory gives the electronic permittivity and, except in most magnets, the Born charges. Where it can't take the ground state's functional, another stands in. Harmonic vibrations give the ions' part. Against measurements, r²SCAN's electronic permittivity was typically 5% off (HSE06's 2%), at worst 31% high or 66% low, and the top frequency 3%. Across 120 crystals, r²SCAN's static permittivity was typically 4% off below 20, and 21% above. Our DFT code gives the electrons' response and force constants. A repeat uses VASP. Our own scripts take slopes where runs give only forces or Berry phases, impose symmetry and sum rules, find the modes, and apply Gonze and Lee's formulas.", "caveats": ["In our tests r²SCAN's ε∞ was 7% above measurement in GaAs, but 29% in Cu₂O, whose band edge has d states."]}, "notes": ["Our DFT code calculated the response to a field by perturbation theory in r²SCAN, and the vibrations at Γ from displacements in r²SCAN+rVV10, for the relaxed crystal."], "caution": "Some of these results are doubtful; see the notes after them.", "structure": {"cell": {"a": 5.911, "c": 11.551}, "sites": [["Cd", "4a", 0, 0, 0], ["Sn", "4b", 0, 0, 0.5], ["P", "8d", 0.2571, 0.25, 0.125]], "relaxed_in": "r²SCAN+rVV10", "starting_structure": "a calculated one from the Materials Project"}, "values": {"electronic_permittivity": "10.62 (in r²SCAN)", "static_permittivity": 13.3, "refractive_index": "3.259 (in r²SCAN)", "birefringence": "0.045 (in r²SCAN)", "lowest_optical_vibration_at_Γ_in_cm⁻¹": 57, "highest_vibration_at_Γ_without_the_longitudinal_shift_in_cm⁻¹": 350, "highest_vibration_at_Γ_with_the_longitudinal_shift_in_cm⁻¹": 360}, "notes_on_the_results": {"notes": ["Electronic permittivity ε∞, with the ions held: 10.52 in the plane of a and b and 10.82 along c, with a mean of 10.62. Well below the gap and above the vibrations, the mean gives a refractive index of 3.259, and the birefringence is 0.045, with the higher index for a field along c. In r²SCAN, whose gaps are usually too narrow, the least direct gap is only 0.81 eV, so the index and the figures that follow from it may be too large. In our tests r²SCAN's ε∞ was 7% above measurement in GaAs, but 29% in Cu₂O, whose band edge has d states.", "Born charges in e, as means over directions: Cd +2.05, Sn +2.68, P −2.37 (principal values −2.63, −2.26 and −2.21).", "Static permittivity, with the ions free and the cell held: 13.2 in the plane of a and b and 13.5 along c, with a mean of 13.3. Of the 2.68 that the ions add to the mean, 0.78 comes from the vibration at 311 cm⁻¹ (kinetic energy 79% P and 18% Sn), 0.74 from that at 277 cm⁻¹ (82% P and 12% Cd) and 0.67 from that at 280 cm⁻¹ (85% P and 13% Cd). The lowest vibration that adds 0.1 or more is at 147 cm⁻¹ (50% Sn and 47% Cd), and adds 0.13. The polar vibrations' mean frequency, weighted by what each adds and taken over inverse squares, is 275 cm⁻¹. That leaves out those under 147 cm⁻¹, which together add only 0.04.", "Optical vibrations at Γ, without the longitudinal shift, in cm⁻¹: 57* (×2), 74*, 76, 94* (×2), 147* (×2), 174, 277*, 280* (×2), 287, 299, 311* (×2), 329, 338* (×2), 339, 350*. Those marked * are infrared-active. The lowest one's kinetic energy is 71% Cd, 16% Sn and 13% P, and the highest one's 88% P and 12% Sn. With the field that a long polar wave brings, the highest frequency in any direction is 360 cm⁻¹."], "on_the_method": {"caveats": ["In r²SCAN, whose gaps are usually too narrow, the least direct gap is only 0.81 eV, so the index and the figures that follow from it may be too large."]}}, "run_times": {"this_calculation": ["Our DFT code, r²SCAN+rVV10 finite-difference Γ-point phonons with their ground state (8 atoms, 147 k-points): 1.7 min on 16 vCPUs (AMD EPYC).", "Our DFT code, r²SCAN DFPT permittivity and Born charges with their ground state, 2 runs (8 atoms): 2.6 min (147 k-points, 256-point k-mesh for the field's response in a reduced basis) and 11 min (432 k-points, 1,512-point non-uniform k-mesh for the field's response in a reduced basis) on 16 vCPUs (Intel Xeon).", "Together these used 4.2 vCPU-hours."]}}